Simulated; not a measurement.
{"formula": "Cs4Au2HI", "space_group": "Cmcm", "property": "Bader charges", "method": {"name": "r²SCAN+rVV10, with Bader's analysis of the density", "program": "our DFT code", "known_error": "In our tests on over 100 crystals, our DFT code's and VASP's mean charges of an element differed by 0.01 e in the median, and by about 0.3 e at most, in perchlorates, where our DFT code's match a calculation with all the electrons."}, "notes": ["A Bader charge is not an oxidation state: in a salt it's usually smaller, and in an alloy it also counts how the atoms share the space.", "Our own script averages the atoms' charges, and gives any maximum of the density on a bond between two like atoms of a non-metal or metalloid to those atoms.", "The values leave out spin–orbit coupling.", "The remaining notes are on the crystal's structure and ground state.", "In our tests on compounds of Rh, Ir, Pd, Pt or Au with oxygen or a halogen, the gap in r²SCAN+rVV10 was typically 30 to 50% narrower than HSE06's, which may itself be too wide.", "With spin–orbit coupling a gap in r²SCAN+rVV10 is usually too narrow, so it needn't be nearer the real one than the gap without."], "caution": "The crystal's structure or ground state is in some doubt; see the notes after the results.", "structure": {"cell": {"a": 5.847, "b": 17.66, "c": 12.131}, "sites": [["Cs", "4a", 0, 0, 0], ["Cs", "4c", 0, 0.5124, 0.25], ["Cs", "8f", 0, 0.2081, 0.5949], ["Au", "8f", 0, 0.393, 0.0125], ["H", "4c", 0, 0.9295, 0.25], ["I", "4c", 0, 0.1778, 0.25]], "relaxed_in": "r²SCAN+rVV10", "starting_structure": "a calculated one from the Alexandria database"}, "values": {"mean_charges_e": {"Cs": 0.77, "Au": -0.77, "H": -0.74, "I": -0.8}, "mean_basin_volumes_Å3": {"Cs": 37.0, "Au": 41.9, "H": 20.5, "I": 59.8}}, "ground_state": {"method": "r²SCAN+rVV10", "program": "our DFT code", "energy_above_hull_meV_per_atom": 73, "magnetic_order": "none"}, "notes_on_the_results": {"notes": ["The remaining notes are on the crystal's structure and ground state.", "The crystal's relaxation moved far from the starting structure."]}, "run_times": {"this_property": ["Our DFT code, r²SCAN+rVV10 single point with Bader charges (16 atoms, 81 k-points): 19 s on 16 vCPUs (Intel Xeon)."]}}